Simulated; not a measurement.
{"conductor": "NiSi (MnP type)", "space_group": "Pnma", "boundary": "(221) twin boundary", "disorientation_deg": 72, "series": ["The resistance of grain boundaries in NiSi (MnP type): twins by 180° about the boundary's normal", "The resistance of the (221) twin boundary in MnP type conductors"], "method": "Landauer transmission at zero bias between two semi-infinite perfect crystals, from plane-wave PAW DFT in our DFT code, in r²SCAN, PBEsol and LAK (the meta-GGA of Lebeda, Aschebrock and Kümmel), all on one structure. The junction's potential comes from a slab of 286 atoms, with about 15 Å or more of each crystal, k-points that span 57 Å or more, Fermi–Dirac occupations at 300 K and no search for lower electronic states. Each crystal's potential comes from a bulk run of its own. The plane waves fade out smoothly around 480 eV in r²SCAN, 360 eV in PBEsol and 570 eV in LAK. The conductance per area, G, is averaged over the electrons' energies at 300 K, with the atoms at rest, and is summed over 339 inequivalent k-points in r²SCAN, which the program refined. With G₁ and G₂ the perfect crystals' ballistic conductances, the specific resistance is 1/G − (1/G₁ + 1/G₂)/2, a formula that takes the arriving electrons' directions to be randomised. 1 fΩ m² is 10⁻¹⁵ Ω m². In r²SCAN, PBEsol and LAK we left out the program's second self-consistent run, at 300 K and on refined k-points.", "structure_found_by": "The clean boundary is flat, ordered and at 0 K. 10,319 trials on interatomic potentials, ranked by the learned potential PET-MAD, proposed its forms, at the crystal's own composition. r²SCAN relaxed the best in a periodic bicrystal, whose boundaries are about 12 Å apart, and this is the lowest that ended soundly, or the simplest that ties with it. It was then set between two perfect crystals at r²SCAN's lattice, which were held at the offset of that bicrystal's grains, and r²SCAN relaxed the 19 Å between them again, in a slab with about 7 Å or more of each.", "tests": "On 15 ordered grain boundaries in 11 conductors, 25 Å of each crystal in the slab changed the resistance by at most 0.5%. Relaxing a region about 10 Å thicker around each of those boundaries changed its resistance by at most 2%. As a second code, SIESTA with TBtrans repeated 200 of our smaller ordered boundaries in PBEsol, on the same structures and by the same formula. Of those, 95 had a guest, and 183 were drawn at random. It gave no result on 2 more. Our DFT code's whole resistance differed from SIESTA's by a median 1.3%, and by at most 20%.", "lab_check": "We found no usable measurement of the resistance of a boundary or fault in such a compound. On elemental metals' clean boundaries this method missed its lab check, as in earlier studies, since real polycrystals resisted up to several times as much.", "doubts": ["Some of these results are doubtful; see the notes after them."], "results": {"r²SCAN": {"specific_resistance_fOhm_m2": 1.7, "conductance_per_fOhm_m2": 0.3, "perfect_crystal's_ballistic_conductance_per_fOhm_m2": 0.612, "percent_of_channels_reflected": 51.0, "program's_estimate_of_the_k_sum's_error_in_the_conductance_percent": 0.7}, "PBEsol": {"specific_resistance_fOhm_m2": 1.65, "conductance_per_fOhm_m2": 0.3071, "perfect_crystal's_ballistic_conductance_per_fOhm_m2": 0.622, "percent_of_channels_reflected": 50.6, "program's_estimate_of_the_k_sum's_error_in_the_conductance_percent": 0.7}, "LAK": {"specific_resistance_fOhm_m2": 1.74, "conductance_per_fOhm_m2": 0.295, "perfect_crystal's_ballistic_conductance_per_fOhm_m2": 0.606, "percent_of_channels_reflected": 51.3, "program's_estimate_of_the_k_sum's_error_in_the_conductance_percent": 0.7}}, "range_across_methods_as_percent_of_their_mean": 5.4, "resistivity_that_one_such_boundary_across_a_line_every_10_nm_would_add_uOhm_cm": {"r²SCAN": 17.0, "PBEsol": 16.5, "LAK": 17.4}, "copper_calculated_likewise": {"boundary": "Σ5 (210)[001] symmetric tilt boundary", "specific_resistance_fOhm_m2": {"r²SCAN": 0.142, "PBEsol": 0.14, "LAK": 0.146}, "this_boundary's_over_that": {"r²SCAN": 12, "PBEsol": 12, "LAK": 12}}, "the_boundary": {"about": "In r²SCAN, for the clean boundary in the periodic bicrystal. A bond joins unlike atoms within 2.94 Å. An atom is disturbed if its neighbours lie, as a root mean square, over a tenth of the shortest bond from their places in either grain.", "lattice_constants_A": [5.111, 3.345, 5.569], "energy_J_m2": 1.107, "excess_volume_A3_per_A2": 0.17, "repeat's_area_A2": 70.1, "the_boundary's_plane_is": "no mirror or glide plane", "disturbed_atoms_per_nm2": 42.8, "net_bonds_missing_per_nm2": 10.0, "shortest_distances_A": {"bicrystal": {"Ni–Ni": 2.48, "Ni–Si": 2.19, "Si–Si": 2.3}, "bulk": {"Ni–Ni": 2.64, "Ni–Si": 2.26, "Si–Si": 2.65}}}, "its_electrons": {"method": "r²SCAN", "percent_reflected_at_0.15_eV_below_the_Fermi_level_at_it_and_0.15_eV_above": [53, 51, 49], "least_and_most_Bader_charge_e": {"between_the_crystals": {"Ni": [-0.95, -0.36], "Si": [0.36, 0.65]}, "in_the_lower_crystal": {"Si": 0.53, "Ni": -0.53}}}, "structure": {"repeat_in_the_plane_A": [[6.1081, 0.0, 0.0], [-1.8314, 11.4841, 0.0]], "lower_crystal": {"fills_the_heights_below_A": 3.063, "vectors_A": [[6.1081, 0.0, 0.0], [-1.8314, 11.4841, 0.0], [0.0, -5.401, 1.3571]], "atoms_A": [["Ni", -2.276, 9.548, 4.519], ["Ni", -1.119, 12.92, 6.513], ["Ni", 1.019, 12.601, 8.036], ["Ni", -0.138, 9.229, 6.042], ["Si", -1.544, 12.936, 4.162], ["Si", -1.851, 10.673, 6.584], ["Si", 0.287, 9.214, 8.393], ["Si", 0.594, 11.477, 5.971]]}, "atoms_between_A": [["Ni", -0.442, 3.466, 3.161], ["Si", 2.425, 10.788, 3.253], ["Ni", 1.696, 8.541, 3.326], ["Ni", 2.541, 0.749, 3.8], ["Si", -0.019, 9.986, 3.875], ["Ni", 4.689, 5.834, 3.965], ["Si", 0.293, 1.453, 4.16], ["Si", 3.952, 2.445, 4.316], ["Ni", 3.837, 9.543, 4.517], ["Si", 2.431, 5.384, 4.61], ["Ni", 1.698, 3.143, 4.688], ["Ni", 0.715, 6.825, 5.149], ["Si", -0.016, 4.582, 5.24], ["Ni", 4.694, 0.433, 5.31], ["Si", 4.58, 7.525, 5.54], ["Si", 2.124, 8.51, 5.66], ["Ni", 3.845, 4.149, 5.87], ["Si", 2.422, -0.013, 5.964], ["Ni", -0.135, 9.221, 6.055], ["Ni", 0.722, 1.438, 6.529], ["Si", 4.269, 10.673, 6.584], ["Ni", 2.866, 6.504, 6.674], ["Si", 4.581, 2.144, 6.854], ["Si", 2.128, 3.138, 7.031], ["Ni", 2.013, 10.218, 7.192], ["Si", 0.587, 6.068, 7.324], ["Ni", -0.131, 3.833, 7.427], ["Ni", -1.122, 7.502, 7.933], ["Si", 4.268, 5.265, 7.963], ["Ni", 2.869, 1.12, 7.999], ["Si", 2.734, 8.223, 8.185], ["Si", 0.32, 9.182, 8.419], ["Ni", 2.013, 4.828, 8.575], ["Si", 0.656, 0.661, 8.724], ["Ni", 4.175, 9.906, 8.744], ["Ni", 5.037, 2.128, 9.183], ["Si", 2.445, 11.346, 9.192], ["Ni", 1.018, 7.172, 9.356], ["Si", 2.74, 2.826, 9.572], ["Si", 0.358, 3.818, 9.854], ["Ni", 0.175, 10.818, 9.971], ["Ni", 4.222, 4.475, 10.108], ["Si", 4.945, 6.74, 10.188], ["Ni", 3.189, 8.172, 10.414], ["Si", 2.52, 6.025, 10.521], ["Ni", 1.05, 1.793, 10.747], ["Si", 1.005, 8.722, 11.146], ["Si", -1.467, 9.73, 11.179], ["Si", 4.905, 1.211, 11.248], ["Ni", 2.468, 10.488, 11.259], ["Ni", 0.281, 5.48, 11.409], ["Ni", 3.291, 2.759, 11.833], ["Si", 2.598, 0.465, 11.837], ["Ni", -0.769, 7.827, 12.257], ["Si", 4.806, 4.352, 12.546], ["Si", 2.41, 4.996, 12.57], ["Ni", 2.921, 8.63, 12.845], ["Si", 0.302, 1.303, 13.04], ["Ni", 0.871, 3.495, 13.044], ["Si", 2.192, 10.592, 13.678], ["Ni", 3.959, 6.246, 13.709], ["Si", 2.547, 2.102, 13.815], ["Ni", 0.041, 11.343, 13.857], ["Si", -1.432, 9.64, 13.879], ["Si", 0.098, 6.706, 14.102], ["Ni", 4.803, 2.611, 14.119], ["Ni", 0.728, 8.922, 14.317], ["Ni", 1.789, 5.302, 14.822], ["Si", 2.473, 7.549, 14.837], ["Ni", 5.679, 0.175, 14.915], ["Si", 4.047, 4.595, 15.217], ["Si", 0.388, 3.6, 15.33], ["Ni", 4.748, 7.96, 15.5], ["Si", 1.866, 0.739, 15.86], ["Ni", 2.65, 2.968, 15.886], ["Ni", 1.736, 10.723, 16.117], ["Si", 4.376, 1.479, 16.209], ["Ni", -0.365, 5.645, 16.292], ["Si", 4.011, 9.996, 16.5], ["Si", 0.344, 9.0, 16.637], ["Si", 1.88, 6.085, 16.988], ["Ni", 0.444, 1.962, 16.996], ["Ni", 2.593, 8.329, 17.033], ["Ni", 3.594, 4.655, 17.581], ["Si", 4.317, 6.886, 17.579], ["Ni", -0.402, 11.008, 17.755], ["Si", -0.273, 3.987, 17.896], ["Si", 2.167, 2.981, 18.156], ["Ni", 0.454, 7.326, 18.24], ["Si", 3.688, -0.014, 18.32], ["Ni", 4.427, 2.253, 18.41], ["Ni", 3.571, 10.035, 18.886], ["Si", 0.008, 0.785, 18.986], ["Ni", 1.436, 4.981, 19.085], ["Si", -0.275, 9.314, 19.262], ["Si", 2.166, 8.343, 19.395], ["Ni", 2.293, 1.237, 19.63], ["Si", 3.692, 5.422, 19.728], ["Ni", 4.415, 7.651, 19.775], ["Ni", 5.397, 3.971, 20.249], ["Si", 0.022, 6.222, 20.329], ["Ni", 1.428, 10.357, 20.409], ["Si", 1.54, 3.266, 20.64], ["Si", 3.999, 2.272, 20.778], ["Ni", 2.281, 6.661, 20.979], ["Si", 3.681, 10.797, 21.067], ["Ni", 0.132, 1.565, 21.142], ["Ni", -0.708, 9.356, 21.61], ["Si", 1.85, 0.116, 21.685], ["Ni", 3.261, 4.284, 21.784]], "upper_crystal": {"fills_the_heights_above_A": 21.877, "vectors_A": [[-6.1081, 0.0, 0.0], [1.8314, -11.4841, 0.0], [0.0, 5.401, 1.3571]], "atoms_A": [["Ni", 6.553, 1.936, 16.905], ["Ni", 5.396, -1.436, 18.899], ["Ni", 3.258, -1.117, 20.422], ["Ni", 4.415, 2.255, 18.428], ["Si", 5.821, -1.451, 16.547], ["Si", 6.128, 0.811, 18.97], ["Si", 3.99, 2.27, 20.779], ["Si", 3.683, 0.007, 18.357]]}}, "notes_on_the_results": {"doubts": ["Few or none of the search's random starts led straight to this form, so a lower one may well exist."]}, "run_times": ["r²SCAN relaxation between two leads, in our DFT code (192 atoms): 21 s on one H100.", "r²SCAN transmission in our DFT code (286 atoms): 426 s on one H100.", "PBEsol transmission in our DFT code (286 atoms): 380 s on one H100.", "LAK transmission in our DFT code (286 atoms): 395 s on one H100."]}